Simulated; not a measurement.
{"formula": "GeSb2Te4", "space_group": "R3m", "property": "quasiparticle band gap", "method": {"name": "G₀W₀ from HSE06, without phonons or spin–orbit coupling", "program": "dft", "known_error": "In our tests on six crystals whose gaps in r²SCAN are too narrow to start from, G₀W₀ from HSE06 without spin–orbit coupling was 0.1 to 0.5 eV wider than the measured gap."}, "notes": ["Spin–orbit coupling on Sb and Te can narrow the gap by tenths of an eV or more where their p or d states form a band edge, above all a degenerate one.", "The DFT code gives the quasiparticle levels, and our own scripts extrapolate them in plane waves and k-points and interpolate them onto a denser mesh of k-points.", "Coordinates of k are in the reciprocal axes of the conventional cell."], "caution": "The crystal's structure or ground state is in some doubt; see the notes after the results.", "structure": {"cell": {"a": 4.223, "c": 42.779}, "sites": [["Ge", "3a", 0, 0, 0], ["Sb", "3a", 0, 0, 0.2422], ["Sb", "3a", 0, 0, 0.4816], ["Te", "3a", 0, 0, 0.1081], ["Te", "3a", 0, 0, 0.3663], ["Te", "3a", 0, 0, 0.6164], ["Te", "3a", 0, 0, 0.8624]], "relaxed_in": "r²SCAN+rVV10", "starting_structure": "a calculated one from the Materials Project"}, "values": {"band_gap_eV": 0.43, "gap_type": "indirect, but nearly direct", "valence_top_at": "zone-boundary point k = (0, 0, 1.5)", "conduction_bottom_at": "near k = (0.05, 0, 0.36)", "least_direct_gap_eV": 0.48, "least_direct_gap_at": "zone-boundary point k = (0, 0, 1.5)", "numerical_error_eV": 0.07, "quasiparticle_weight_at_valence_top": 0.77, "quasiparticle_weight_at_conduction_bottom": 0.77, "gap_between_the_same_states_in_HSE06_eV": 0.44, "gap_between_the_same_states_with_bare_exchange_eV": 2.7, "band_gap_with_spin_orbit_eV": null}, "ground_state": {"method": "r²SCAN+rVV10", "program": "dft", "energy_above_hull_meV_per_atom": 17, "band_gap_eV": 0.27, "band_gap_with_spin_orbit_eV": 0.0, "magnetic_order": "none"}, "notes_on_the_results": {"notes": ["At their nearest, the two edges' k-points lie 0.19 Å⁻¹ apart.", "Other k-points, in another valley or along a flat band, lie so near an edge in energy that whether the gap is direct is too close to tell. Taken at face value, the conduction band is 0.04 eV higher at the zone-boundary point k = (0.5, 0, 0.5) than at a point near k = (0.05, 0, 0.36).", "On 128 k-points, with the screening and the empty bands cut off at 100 eV, G₀W₀'s gap is an unconverged 0.42 eV. Extrapolating the mesh, from 64 and 128 points, changes that by −0.06 eV. Extrapolating the basis, by runs with harder PAW files and cutoffs of up to 260 eV on a coarser mesh, and by a remainder that is fitted to higher cutoffs in small cells, changes it by +0.08 eV. An edge lies between the mesh's points, where the correction is interpolated. The numerical error is about ±0.07 eV, mostly from the k-mesh.", "The gap with spin–orbit coupling isn't given as a value. The coupling leaves r²SCAN with little or no gap. Adding its shifts all the same would leave no gap, which may be far out.", "The remaining notes are on the crystal's structure and ground state.", "The crystal's relaxation moved far from the starting structure.", "Another structure of this formula, one from Alexandria in space group R-3m, lies 9 meV per atom below the crystal."]}, "run_times": {"this_property": ["G₀W₀@HSE06 quasiparticle energies with their ground state, 2 runs (7 atoms, 554 bands, 100 eV screening cutoff): 44 s (4 k-points) and 90 s (25 k-points) on 4 vCPUs.", "G₀W₀@HSE06 quasiparticle energies with their ground state, 4 runs (7 atoms): from 20 s (4 k-points, 598 bands, 105 eV screening cutoff) to 60 s (64 k-points, 554 bands, 100 eV screening cutoff) on 16 vCPUs (AMD EPYC), summing to 2.6 min.", "G₀W₀@HSE06 quasiparticle energies with their ground state (7 atoms, 128 k-points, 554 bands, 100 eV screening cutoff): 1.9 min on 60 vCPUs (Intel Xeon).", "r²SCAN+rVV10 single point with band energies, 3 runs (7 atoms, 121 k-points): from 10 s (bands at 3 k-points) to 11 s (bands at 8 k-points) on 4 vCPUs (AMD EPYC), summing to 32 s.", "r²SCAN single point, 2 runs (7 atoms): 5 s (49 k-points) and 11 s (196 k-points) on 4 vCPUs (AMD EPYC).", "r²SCAN single point with band energies, 7 runs (7 atoms, 121 k-points): from 9 s (bands at 3 k-points) to 18 s (bands at 88 k-points) on 4 vCPUs (AMD EPYC), summing to 84 s.", "r²SCAN+SOC single point with band energies (7 atoms, 100 k-points, with a search for the band edges over many further k-points): 33 s on 16 vCPUs (AMD EPYC).", "Together these used 3.0 vCPU-hours."]}}